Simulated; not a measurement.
{"formula": "NiAgAu4", "space_group": "P4/mmm", "property": "relaxed structure and formation energy", "method": {"name": "r²SCAN", "program": "dft", "known_error": "On magnetic metals in our tests, it missed measured formation enthalpies by 0.08 eV per atom and volumes by 2% on average. Its competing phases and elements may have used any of our builds. Put on one zero, their energies agreed within 0.13 meV per atom in nine of ten, but about one magnetic run in fifty ended in another state."}, "notes": ["A learned potential took the relaxation's first steps, and DFT finished it. No distortion of lower symmetry was looked for, except any that an order of spins or orbitals brings, so the crystal may be unstable against one.", "The values with spin–orbit coupling rest on a further run, with no atom moved and the spins started along c. All the others leave it out.", "The hull is built from a list of measured and predicted phases of these elements, in the same method. Most of those were relaxed by a learned potential and then loosely by DFT, which in a few left the potential's cell as it was.", "In our tests the cohesive energies of 22 transition metals missed by 0.4 eV per atom on average, and a compound carries its elements' errors in proportion.", "The states at the Fermi level are averaged over about 0.1 eV.", "A label such as Au1 counts that element's sites, in the structure's order.", "The formation energy is relative to ferromagnetic fcc Ni, fcc Ag and fcc Au.", "Our list of phases has no other structure of this formula, so none was compared.", "r²SCAN can give a metal moments that are too large, or that the real one lacks, and can choose the wrong order."], "caution": "Some of these results are doubtful; see the notes after them.", "values": {"formation_energy_eV_per_atom": 0.01, "energy_above_hull_meV_per_atom": 51, "cohesive_energy_eV_per_atom": 3.53, "band_gap_eV": 0.0, "states_at_fermi_level_per_eV_per_atom": 0.37, "unenhanced_sommerfeld_coefficient_mJ_per_K2_per_mol_of_atoms": 0.88, "density_g_per_cm3": 16.17, "volume_Å3_per_atom": 16.34, "magnetic_order": "antiferromagnetic", "kind_of_order_is_decided_in_this_method": true, "net_moment_μB_per_formula_unit": 0.0, "formation_energy_with_spin_orbit_eV_per_atom": 0.004, "band_gap_with_spin_orbit_eV": 0.0, "states_at_fermi_level_with_spin_orbit_per_eV_per_atom": 0.4, "dimensions_of_bonding": 3, "is_polar": false, "nearest_neighbours_Å": {"Ni–Au": 2.65, "Ag–Ag": 2.88, "Au–Au": 2.88}, "neighbours": {"Ni": "8 Au at 2.65 Å and 4 Ni at 2.88 Å [cuboctahedron]", "Ag": "4 Ag at 2.88 Å and 8 Au at 2.91 Å [cuboctahedron]", "Au1": "8 Au (4 at 2.88 and 4 at 2.95 Å) and 4 Ag at 2.91 Å [cuboctahedron]", "Au2": "4 Ni at 2.65 Å and 8 Au (4 at 2.88 and 4 at 2.95 Å)"}, "lowest_mixture_of_other_formulas": [{"formula": "AgAu3", "space_group": "Pm-3m", "share_of_atoms": 0.533, "formation_energy_eV_per_atom": -0.06, "structure_is_from": "the Materials Project"}, {"formula": "AgAu8", "space_group": "I4/mmm", "share_of_atoms": 0.3, "formation_energy_eV_per_atom": -0.028, "structure_is_from": "Alexandria"}, {"formula": "Ni", "share_of_atoms": 0.167}], "energy_above_that_mixture_meV_per_atom": 51}, "structure": {"cell": {"a": 2.877, "c": 11.848}, "sites": [["Ni", "1a", 0, 0, 0], ["Ag", "1d", 0.5, 0.5, 0.5], ["Au", "2g", 0, 0, 0.3239], ["Au", "2h", 0.5, 0.5, 0.1433]], "relaxed_in": "r²SCAN", "before_relaxation": {"source": "a calculated one from the Alexandria database", "space_group": "P4/mmm", "cell": {"a": 2.935, "c": 11.756}, "sites": [["Ni", "1a", 0, 0, 0], ["Ag", "1d", 0.5, 0.5, 0.5], ["Au", "2g", 0, 0, 0.323], ["Au", "2h", 0.5, 0.5, 0.1431]]}}, "notes_on_the_results": {"notes": ["In its magnetic order, a distortion strains the crystal by up to 0.3%, which is averaged out in the structure that is given."]}, "run_times": {"relaxation_and_ground_state": ["The learned potential PET-OMat, first guess at the structure, which DFT may not use (6 atoms): 8 s on 4 vCPUs (Intel Xeon).", "r²SCAN single point, 22 runs: from 7 s (6 atoms, 324 k-points, light settings) to 70 s (6 atoms, 1,152 k-points, spin-polarised) on 4 vCPUs, summing to 10 min.", "r²SCAN single point, 8 runs (spin-polarised): from 7 s (12 atoms, 216 k-points, light settings) to 69 s (24 atoms, 288 k-points) on 16 vCPUs, summing to 3.7 min.", "r²SCAN relaxation, 9 runs: from 6 s (6 atoms, 864 k-points, 5 steps) to 99 s (24 atoms, 288 k-points, spin-polarised, 4 steps) on 16 vCPUs, summing to 4.4 min.", "r²SCAN single point with band energies (12 atoms, 576 k-points, bands at 199 k-points, spin-polarised): 43 s on 16 vCPUs (AMD EPYC).", "r²SCAN single point with density of states (12 atoms, 120 k-points, 960-point k-mesh for the density of states, spin-polarised): 21 s on 16 vCPUs (AMD EPYC).", "r²SCAN+SOC single point with density of states (12 atoms, 120 k-points, 960-point k-mesh for the density of states): 69 s on 16 vCPUs (AMD EPYC).", "Together these used 3.5 vCPU-hours."]}}